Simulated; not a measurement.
{"formula": "Ni12AlGe3", "space_group": "P4/mmm", "property": "magnetic ground state among collinear orders", "method": {"name": "r²SCAN", "program": "dft", "known_error": "On metals of V to Ni other than oxides and halides in our tests, it told rightly whether a magnet has a net moment or is an antiferromagnet in 82 of 96, made strong magnets' net moments 14% too large on average, and gave moments to 13 of 22 that have no magnetic order. Its competing phases and elements may have used any of our builds. Put on one zero, their energies agreed within 0.13 meV per atom in nine of ten, but about one magnetic run in fifty ended in another state."}, "notes": ["The moments are spins alone, and a site's is that within a sphere whose radius is about 0.4 of its atom's shortest bond.", "A label such as Ni1 counts that element's sites, in the structure's order.", "Moments that are too large can reverse the polarisation's sign, as they do in iron.", "In our tests r²SCAN made most magnetic metals' net moments too large, a few by over half. A weak moment can be several times too large, and even a large one may not be real."], "caution": "Some of these results are doubtful; see the notes after them.", "values": {"magnetic_order": "ferromagnetic", "kind_of_order_is_decided_in_this_method": false, "net_moment_μB_per_formula_unit": 1.61, "magnetisation_T": 0.11, "site_moments_μB": {"Ni1": 0.36, "Ni2": 0.06, "Ni3": 0.12, "Ni4": 0.26, "Ni5": 0.07}, "spin_polarisation_at_fermi_level_percent": -70, "list_of_orders": [{"order": "parallel spins", "energy_meV_per_magnetic_atom": 0}, {"order": "spins opposed in all of the Ni4–Ni4 pairs at 10.61 Å", "energy_meV_per_magnetic_atom": 1.2}, {"order": "parallel spins (no moment on Ni)", "energy_meV_per_magnetic_atom": 12.6}, {"order": "no moments", "energy_meV_per_magnetic_atom": 13.6}]}, "structure": {"cell": {"a": 3.53, "c": 14.137}, "sites": [["Ni", "1a", 0, 0, 0], ["Ni", "1b", 0, 0, 0.5], ["Ni", "2g", 0, 0, 0.2506], ["Ni", "4i", 0, 0.5, 0.1248], ["Ni", "4i", 0, 0.5, 0.3749], ["Al", "1c", 0.5, 0.5, 0], ["Ge", "1d", 0.5, 0.5, 0.5], ["Ge", "2h", 0.5, 0.5, 0.2487]], "relaxed_in": "r²SCAN", "starting_structure": "a calculated one from the Alexandria database"}, "ground_state": {"method": "r²SCAN", "program": "dft", "energy_above_hull_meV_per_atom": 0}, "notes_on_the_results": {"notes": ["By their coarse meshes of k-points, the list's energies can be several meV off.", "The polarisation is averaged over about 0.1 eV, and is negative since it favours the minority spin.", "The magnetic order is undecided, since the lowest states are too close to rank with confidence. One of them has opposed spins and no net moment, and the values are for another. DFT often gives a metal weak moments that the real one lacks, so this one's may not be real.", "This is the lowest state found from 15 collinear starts. The list's distances and energies, per magnetic atom, are from rougher runs with fewer k-points, on the structure relaxed from parallel spins. With the full k-points, and relaxed only where that promised a gain, the best other state lies 1.1 meV per magnetic atom higher. The atoms that count as magnetic here are 5/12 of the Ni."]}}